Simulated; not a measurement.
{"formula": "LuCo3", "space_group": "R-3m", "property": "a structure, formation energy and energy above competing phases from up to four learned potentials", "method": {"name": "a look by learned potentials, starting from the crystal as relaxed in r²SCAN", "program": "UPET 0.3.1; MACE 0.3.16; ASE 3.30", "run_in": "the learned potential PET-OMATPES", "as_run": ["Learned potentials relaxed the crystal again, with its symmetry kept, so the structure and all values here come from their relaxations and not from DFT's. They give no moments and no gap. This is PET-OMATPES's structure."], "in_general": "Up to four learned potentials, and not DFT, relax the crystal, its elements and its likeliest competing phases: PET-MAD 1.6 and PET-OMATPES, which learned r²SCAN, and PET-OMat and MACE-MPA-0, which learned PBE. The first that suits it gives the values. None has dispersion or tells magnetic orders apart. For nine in ten dense, nonmagnetic crystals, volume was within 1% of r²SCAN's, and energy above competing phases within 25 meV per atom. ASE relaxes each structure, and our own scripts compare their energies. A gas is taken as a solid, with a fixed correction to r²SCAN's gas in the potentials that learned that functional.", "caveats": ["In our tests against r²SCAN, PET-OMATPES's formation energies were typically 0.1 eV too low for each Co (with a scatter of 0.1)."]}, "notes": ["potential | learned from | space group | volume (Å³ per atom) | formation energy (eV per atom) | height above the lowest mixture (meV per atom) | height above the formula's lowest other listed structure (meV per atom)", "In our tests against r²SCAN, PET-OMATPES's formation energies were typically 0.1 eV too low for each Co (with a scatter of 0.1).", "Fixed settings of the potentials' relaxations of a crystal and its competing phases, unless a run says otherwise: BFGS moves the atoms and the cell together, in steps of up to 0.15 Å, until the forces are under 0.003 eV/Å or ten energies in a row lie within 0.04 meV per atom. It stops after 300 steps, or fewer in a cell of over 20 atoms, and has then settled only if its energy moved by under 2 meV per atom in the last fifth of those steps."], "values": {"volume_in_a_learned_potential_at_its_own_relaxed_structure_in_Å³_per_atom": 13.88, "formation_energy_in_a_learned_potential_at_its_own_relaxed_structures_in_eV_per_atom": -0.204, "energy_above_competing_phases_in_a_learned_potential_at_its_own_relaxed_structures_in_meV_per_atom": 11}, "structure": {"cell": {"a": 4.969, "c": 23.593}, "sites": [["Lu", "3a", 0, 0, 0], ["Lu", "6c", 0, 0, 0.1416], ["Co", "3b", 0, 0, 0.5], ["Co", "6c", 0, 0, 0.3307], ["Co", "18h", 0.1678, 0.8322, 0.251]], "relaxed_in": "r²SCAN", "starting_structure": "a calculated one from the Materials Project"}, "notes_on_the_results": {"notes": ["Learned potentials relaxed the crystal again, with its symmetry kept, so the structure and all values here come from their relaxations and not from DFT's. They give no moments and no gap. This is PET-OMATPES's structure.", "Relaxed LuCo₃: space group R-3m, 12 atoms in the primitive cell, 13.88 Å³ per atom, 10.52 g/cm³", "{\"group\": \"R-3m\", \"cell\": {\"a\": 4.933, \"c\": 23.715}, \"sites\": [[\"Lu\", \"3a\", 0, 0, 0], [\"Lu\", \"6c\", 0, 0, 0.1416], [\"Co\", \"3b\", 0, 0, 0.5], [\"Co\", \"6c\", 0, 0, 0.3302], [\"Co\", \"18h\", 0.1696, 0.8304, 0.2515]]}", "Neighbours: Lu1 has 18 Co (6 at 2.85 and 12 at 3.14 Å) and 2 Lu at 3.36 Å. Lu2 has 12 Co (6 at 2.84, 3 at 2.91 and 3 at 2.98 Å) and 4 Lu (3 at 3.09 and 1 at 3.36 Å). Co1 has 6 Co at 2.45 Å and 6 Lu at 2.91 Å [icosahedron]. Co2 has 9 Co (3 at 2.36, 3 at 2.45 and 3 at 2.85 Å) and 3 Lu at 2.85 Å. Co3 has 7 Co at 2.36 to 2.51 Å and 5 Lu (2 at 2.84, 1 at 2.98 and 2 at 3.14 Å) [icosahedron].", "PET-OMATPES | r²SCAN | R-3m | 13.88 | −0.204 | 11 | −3", "PET-OMat | PBE | R-3m | 13.87 | −0.234 | −3 | −1", "MACE-MPA-0 | PBE | R-3m | 14.22 | −0.240 | −9 | −1", "Each potential's energies are on its own scale. It relaxed the elements too, and the listed phases that were likeliest to compete: 9 compounds of other formulas and one other structure of this formula. In PET-OMATPES the energy above these competing phases is 11 meV per atom, which is the height above the mixture. The crystal lies within 5 meV per atom of the lowest other listed structure in that potential, which counts as a tie.", "PET-MAD is left out, since it learned from calculations without spin. Given the above, the following numbers count as no result, and can be far off. PET-MAD gave a volume of 13.12 Å³ per atom, a formation energy of −0.359 eV per atom, a height of −13 meV per atom above the lowest mixture and a height of 0 meV per atom above the formula's lowest other listed structure.", "In PET-OMATPES and PET-OMat, the lowest mixture is 66% Lu₆Co₂₃ (structure by analogy, space group Fm-3m) and 34% LuCo₂ (from the Materials Project, space group Fd-3m), by atoms. In MACE-MPA-0 and PET-MAD, it is 75% Lu₂Co₇ (structure by analogy, space group P6_3/mmc) and 25% LuCo₂ (from the Materials Project, space group Fd-3m), by atoms. In each potential, the formula's lowest other listed structure is LuCo₃ (structure by analogy, space group P6_3/mmc).", "Relaxing the crystal took 12 steps in PET-OMATPES (from PET-OMat's result), 12 steps in PET-OMat and 12 steps in MACE-MPA-0."]}, "run_times": {"this_calculation": ["The learned potentials MACE-MPA-0, PET-MAD, PET-OMat and PET-OMATPES, relaxation in each, 15 runs: from 15 s (2 atoms) to 68 s (38 atoms) on 4 vCPUs (AMD EPYC), summing to 11 min."]}}